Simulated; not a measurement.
{"formula": "MgTi4N2S", "space_group": "P-6m2", "property": "band gap", "method": {"name": "HSE06, without phonons or spin–orbit coupling", "program": "dft", "known_error": "In our tests HSE06 closed several narrow gaps, of up to 0.3 eV, and an optical one of 0.75 eV. A zero can also be false where the real crystal has a lower symmetry."}, "notes": ["The calculation keeps the crystal's symmetry, so it could miss a gap that needs orbitals or charges to order, or atoms to pair."], "structure": {"cell": {"a": 3.114, "c": 12.767}, "sites": [["Mg", "1a", 0, 0, 0], ["Ti", "2g", 0, 0, 0.3676], ["Ti", "2h", "1/3", "2/3", 0.1972], ["N", "2i", "2/3", "1/3", 0.2781], ["S", "1d", "1/3", "2/3", 0.5]], "relaxed_in": "r²SCAN", "starting_structure": "a calculated one from the Open Quantum Materials Database"}, "values": {"band_gap_eV": 0.0}, "ground_state": {"method": "r²SCAN", "program": "dft", "energy_above_hull_meV_per_atom": 122, "band_gap_eV": 0.0, "magnetic_order": "none"}, "run_times": {"this_property": ["HSE06 single point with band energies (8 atoms, 243 k-points, bands at 11 k-points): 53 s on 16 vCPUs (Intel Xeon).", "HSE06 single point (8 atoms, 243 k-points): 28 s on 16 vCPUs (Intel Xeon).", "Together these used 22 vCPU-minutes."]}}